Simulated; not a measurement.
{"subject": "a clean grain boundary", "material": "Ir (fcc)", "boundary": "Σ99 (771)[1-10] symmetric tilt boundary", "method": "Plane-wave PAW DFT in our DFT code, at 0 K, without vibrations or spin–orbit coupling. The cell is a periodic bicrystal of 62 atoms, with two equivalent boundaries about 12 Å apart. r²SCAN relaxed its atoms (to 0.01 eV/Å, from a shaken start in place of the program's test for saddles) and its third vector, with the other two held at r²SCAN's bulk lattice. The boundary's energy is the bicrystal's excess over the perfect crystal, on the same k-points in the plane. The work of separation is the energy to part one boundary into two faces in the same repeat, so it has no plastic work and no larger reconstruction. The faces are as the cut leaves them, and may keep part of the boundary. r²SCAN relaxed the faces on a coarser mesh, and their energy is on the bicrystal's. The values in PBEsol and RPBE are single points on r²SCAN's structures, scaled evenly to each method's own bulk volume. The bicrystal's mesh has 96 k-points, a Gaussian smearing of 0.15 eV is extrapolated to none, and the smooth cutoff's middle is 570 eV in r²SCAN, 450 eV in PBEsol and 450 eV in RPBE. The search for lower electronic states was on for these energies.", "search": "Potentials only proposed the structures. 771 trials, many with annealing, varied the grains' slide and the boundary's number of atoms, in repeats of up to 2 coincidence cells. Most ran on the learned potential NEP89, and the learned potential PET-MAD ranked the best. The first two searches, which were independent, ended on the same energy. r²SCAN relaxed 4 candidates, and this is the lowest that ended soundly, or the simplest within 0.003 J/m² plus 0.7% of it. The cut is the weakest that the potential found among 51 flat and wavy ones, with the two weakest compared in r²SCAN.", "lab_check": "This sort missed its lab check, of clean boundaries in metals. The median of three of our higher-energy boundaries stood for a polycrystal. The energies were measured hot, and ours are at 0 K. Works of separation are unchecked.", "our_tests": "These are of samples from all our crystals. Of 62 boundaries searched again, about three times as long and from other seeds, 4 fell by 3 to 5% in energy and no other by over 1%. In 30, grains 1.7 times as thick changed the energy by 1.3% on average (at most 6.5%), and the excess volume by 0.03 Å (10% of its mean). Relaxing 13 again, with no symmetry and the program's own tolerances and test for saddles, left 12 within 0.5%, while one grain of the other transformed. On six, VASP's r²SCAN was within 3% of our DFT code's in the work of separation, and in the energy within 4%, or 0.003 J/m² for a twin of 0.02.", "geometry": {"relation": "The upper grain is the lower one turned by 180° about the boundary's normal.", "disorientation_deg": 11.5, "lower_grain's_directions": {"x": "[1-10]", "y": "[1 1 -14]"}, "r²SCAN_lattice_constants_A": [3.845, 3.845, 3.845], "in_series": ["symmetric tilt about [1-10], at 168.5° (the tilt angle, which is 0° on (001))"]}, "boundary_energy_J_m2": {"r²SCAN": 1.354, "PBEsol": 1.476, "RPBE": 1.237}, "work_of_separation_J_m2": {"r²SCAN": 5.19, "PBEsol": 5.56, "RPBE": 4.24}, "agreement": "The methods agree on the sign of the boundary's energy, and span 18% of r²SCAN's value. The methods agree on the sign of the work of separation, and span 25% of r²SCAN's value.", "r²SCAN_form": {"about": "A bond joins atoms within 3.28 Å. An atom is disturbed if its nearest shells, of twelve or more atoms, lie, as a root mean square, over a tenth of the shortest bond from their places in either grain. A hole's radius is the distance from its middle to the nearest nucleus. Counts are for one boundary.", "excess_volume_A3_per_A2": 0.25, "repeat_in_coincidence_cells": 1, "repeat's_area_A2": 36.8, "the_boundary's_plane_is": "a mirror", "disturbed_atoms_per_nm2": 29.9, "net_bonds_missing_per_nm2": 19.0, "bonds_cut_in_separation_per_nm2": 48.9, "shortest_distances_A": {"bicrystal": {"Ir–Ir": 2.4}, "bulk": {"Ir–Ir": 2.72}}, "roomiest_hole's_radius_A": {"bicrystal": 2.09, "bulk": 1.92}}, "r²SCAN_sites": {"about": "The 9 most disturbed of the boundary's unlike sites, and then the bulk's.", "columns": ["element", "height_over_the_boundary_A", "in_each_repeat", "bonds", "shortest_bond_A", "mean_bond_A", "voronoi_volume_A3", "bader_charge_e"], "rows": [["Ir", 0.0, 1, 9, 2.4, 2.67, 15.5, 0.02], ["Ir", 0.0, 1, 8, 2.4, 2.63, 16.1, 0.05], ["Ir", 2.3, 2, 11, 2.68, 2.71, 15.0, -0.03], ["Ir", 1.27, 2, 11, 2.55, 2.67, 14.1, -0.01], ["Ir", 1.85, 2, 11, 2.57, 2.72, 14.8, -0.02], ["Ir", 0.0, 1, 13, 2.72, 2.84, 15.7, -0.03], ["Ir", 3.41, 2, 11, 2.7, 2.72, 15.0, 0.0], ["Ir", 0.0, 1, 12, 2.69, 2.7, 14.0, -0.01], ["Ir", 1.37, 2, 12, 2.7, 2.74, 14.6, 0.0], ["Ir", "bulk", null, 12, 2.72, 2.72, 14.2, 0.0]]}, "r²SCAN_other_forms": [{"repeat_in_coincidence_cells": 1, "boundary_energy_J_m2": 1.372, "excess_volume_A3_per_A2": 0.27}, {"repeat_in_coincidence_cells": 1, "boundary_energy_J_m2": 1.429, "excess_volume_A3_per_A2": 0.2}], "r²SCAN_structure": {"about": "The relaxed bicrystal, in Cartesian Å. One boundary lies at z = 12.23, and the other at about 0.", "cell": [[2.719, 0.0, 0.0], [-1.359, 13.526, 0.0], [0.0, 0.0, 24.456]], "atoms": ["Ir 0.68 0.44 0.00", "Ir -0.68 7.16 0.00", "Ir -0.68 10.08 0.00", "Ir 2.04 4.76 0.00", "Ir 2.04 2.37 1.27", "Ir 0.68 12.05 1.37", "Ir 0.68 8.30 1.85", "Ir 0.68 4.44 2.30", "Ir 0.68 0.58 2.69", "Ir -0.68 10.34 2.96", "Ir 2.04 6.50 3.41", "Ir 2.04 2.66 3.89", "Ir 0.68 12.35 4.16", "Ir 0.68 8.56 4.52", "Ir 0.68 4.72 4.97", "Ir 0.68 0.89 5.37", "Ir -0.68 10.58 5.67", "Ir -0.68 6.76 6.11", "Ir 2.04 2.95 6.56", "Ir 0.68 12.63 6.86", "Ir 0.68 8.80 7.26", "Ir 0.68 4.97 7.71", "Ir 0.68 1.17 8.07", "Ir -0.68 10.86 8.34", "Ir -0.68 7.02 8.82", "Ir 2.04 3.19 9.27", "Ir 0.68 12.95 9.54", "Ir 0.68 9.08 9.93", "Ir 0.68 5.23 10.37", "Ir 0.68 1.48 10.86", "Ir -0.68 11.15 10.95", "Ir 0.68 13.09 12.23", "Ir 2.04 3.45 12.23", "Ir 2.04 6.37 12.23", "Ir -0.68 8.77 12.23", "Ir -0.68 11.15 13.50", "Ir 0.68 1.48 13.60", "Ir 0.68 5.23 14.08", "Ir 0.68 9.08 14.53", "Ir 0.68 12.95 14.92", "Ir 2.04 3.19 15.19", "Ir -0.68 7.02 15.64", "Ir -0.68 10.86 16.11", "Ir 0.68 1.17 16.39", "Ir 0.68 4.97 16.75", "Ir 0.68 8.80 17.19", "Ir 0.68 12.63 17.60", "Ir 2.04 2.95 17.90", "Ir -0.68 6.76 18.34", "Ir -0.68 10.58 18.79", "Ir 0.68 0.89 19.09", "Ir 0.68 4.72 19.49", "Ir 0.68 8.56 19.93", "Ir 0.68 12.35 20.30", "Ir 2.04 2.66 20.57", "Ir 2.04 6.50 21.05", "Ir -0.68 10.34 21.49", "Ir 0.68 0.58 21.77", "Ir 0.68 4.44 22.16", "Ir 0.68 8.30 22.60", "Ir 0.68 12.05 23.08", "Ir 2.04 2.37 23.18"]}, "run_times": ["search for the boundary's low forms, on the learned potential NEP89 (in LAMMPS) and the learned potential PET-MAD, 2 runs: 328 to 422 s each on 16 vCPUs (AMD EPYC).", "r²SCAN relaxation of the bulk, in our DFT code (1 atoms): 14 s on 16 vCPUs (AMD EPYC).", "r²SCAN relaxation of one form of the boundary, with single points of it and of the perfect crystal, in our DFT code, 4 runs (60 to 62 atoms): 217 to 310 s each on 16 vCPUs (AMD EPYC).", "r²SCAN single points of the bicrystal and the perfect crystal, in our DFT code, 3 runs (32 to 62 atoms): 1,261 to 2,255 s each on 16 vCPUs (AMD EPYC).", "search for the weakest cut, on the learned potential PET-MAD (62 atoms): 38 s on 16 vCPUs (Intel Xeon).", "r²SCAN relaxation and single point of the cleaved cell, in our DFT code, 2 runs (62 atoms): 2,124 to 2,174 s each on 16 vCPUs (AMD EPYC).", "PBEsol relaxation of the bulk, in our DFT code (1 atoms): 16 s on 16 vCPUs (AMD EPYC).", "PBEsol single points of the bicrystal and the perfect crystal, in our DFT code (32 atoms): 680 s on 16 vCPUs (AMD EPYC).", "PBEsol single point of the cleaved cell, in our DFT code (62 atoms): 764 s on 16 vCPUs (AMD EPYC).", "RPBE relaxation of the bulk, in our DFT code (1 atoms): 12 s on 16 vCPUs (AMD EPYC).", "RPBE single points of the bicrystal and the perfect crystal, in our DFT code (32 atoms): 739 s on 16 vCPUs (AMD EPYC).", "RPBE single point of the cleaved cell, in our DFT code (62 atoms): 897 s on 16 vCPUs (AMD EPYC)."]}